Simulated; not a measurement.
{"film": "borophosphosilicate glass with three B and two P to 14 Si", "gas": "H₂S", "bond": "P–O", "reaction": "P–O + H₂S → P–SH + H–O", "method": "Plane-wave PAW DFT in VASP 6.6.1, at Γ, in fixed periodic cells with one molecule and no spin. The learned potential PET-MAD, with D3(BJ), proposed paths from each bond's roomiest sides, chose the bonds that DFT repeats, and chose the optimiser's steps. r²SCAN+rVV10 converged every minimum and saddle on its own forces at 400 eV, and relaxed down both sides of each saddle. Vibrations, and the energies that an outcome or a doubt quotes, are also at those settings. The other energies are single points at those structures, at 600 eV and with harder PAW datasets for most non-metals, in r²SCAN+rVV10, r²SCAN, rev-vdW-DF2 and PBE0-D3(BJ), of which the last three may prefer other structures. The top and the products were also tried as a triplet and with opposed spins, in r²SCAN+rVV10.", "cells": "The film is modelled by 5 periodic cells, with no surface, which were chosen from 12 for a low energy and a wide gap. Each was built from chosen groups, with no dangling bond, by Wooten, Winer and Weaire's bond switching on our own rough springs, at a chosen 2.18 g/cm³, so its chemistry is assumed, and a deposited film has more defects. The learned potential PET-MAD-S 1.6 then relaxed each, with or without a brief anneal, and kept whichever of 40 or more local disturbances lowered it, and r²SCAN+rVV10 relaxed it to zero stress. This record uses 3 of them, with their atoms relaxed again in VASP.", "atoms_in_a_cell": {"Si": 28, "B": 6, "P": 4, "O": 75}, "check_against_measurements": "These reactions missed our check against the literature, which is thin, and covers only H₂O and H₂ at Si–O, Ge–O, Si–Si and Si–N. With zero-point energies, r²SCAN+rVV10's lowest energies of reaction were 0.5 to 1.6 eV under four measured enthalpies, in silica, a sodium silicate and amorphous silicon, with one sign right. That mean error of 1.1 eV, or 530% of their size, misses both our first mark of 35% and the looser 0.3 eV that replaced it. Looking afterwards, we found each measured value between our lowest and typical ones, so these quickly made cells' most strained bonds are probably weaker than those that such measurements see. Only two of three measured orders were right, as H₂ came out harder to free from silicon than from its nitride. Two barriers met their mark of 25% on average, which says little: H₂'s release from silicon was 36% too high, and SiO₂'s typical barrier for H₂O matched a value that a model only extrapolates from the growth of cracks.", "known_errors": "In 14 such reactions of small molecules, all four functionals put the top too low against CCSD(T), by 0.16 to 0.23 eV on average (12 to 18%). So their agreement doesn't bound the error, and a rate may be 10³ to 10⁴ times too high at 25 °C, though tunnelling would raise the true one. Their energies of reaction were 0.03 to 0.05 eV off (4 to 8%). At 26 bonds in films, none of them a sulphide or selenide, our second DFT code agreed in r²SCAN+rVV10 to about 0.01 eV (1 to 2%). So did a 2×2×2 mesh, but for In₂O₃ and silicon's Si–Si, where it was 0.05 to 0.08 eV higher (3 to 13%). The search can miss the molecule's lowest pose near a bond, which leaves a barrier too low. The rest is by the learned potential. In a cell twice as wide, tops moved by 0.05 eV on average (3%) and products by 0.08 eV (13%), mostly down. The choice of random bonds leaves a typical value unsure by about 0.2 eV (11% of a top, and 27% of an energy of reaction), and a lowest value depends on these cells' few most strained bonds. In eight cases of silicon's compounds with no metal, a search with twice the effort moved no lowest or median top or energy of reaction by over 0.07 eV (7% of their mean size).", "definitions": "The molecule H–Y splits across one of the film's bonds M–X, to give M–Y and X–H. Here M is P, X is O, and Y is the molecule's S. Paths on which the molecule first adds to M's P=O, whose O then passes H to X, were searched too. Energies over the free gas include the strain of making room in a cell of fixed volume, which a surface would spare, and which can outweigh the bonds' own energies in a dense film or for a large molecule. The molecule reacts alone, inside the film. A second molecule, a surface, a charge or a radical can lower the barrier greatly. Other reactions, as where H goes to an atom that isn't bonded to M, weren't searched, and may be easier or end lower. These products too may lie lower once they have moved further apart. The top is the path's highest saddle, and the barrier counts from the lowest minimum found before it, which is usually the intact molecule near the bond or bound to M. Its way through the film to that minimum isn't included, and may be the slower step. The potential also proposed other forms of the molecule and of the products near the path's two ends, and the ways between those and the path weren't followed. The energy of reaction is that of the products' lowest form found. Where the film relaxed lower once the gas was taken away, energies count from that. Rates are for one bond, by harmonic transition-state theory, with no tunnelling or back reaction. Only the molecule, M, X and X's own H vibrate, none more softly than 60 cm⁻¹. A prefactor goes with the barrier as given, and so holds the zero-point term. The rate at 1 bar is the rate once there times the chance that a molecule is there, in equilibrium with an ideal gas, and free energies have each gas at 1 bar. The film needn't last at these temperatures.", "search": "The cells have 36 such bonds. The potential searched 24 at random, and 12 more whose tops or products were their cell's lowest in a quicker look at the rest. At the random ones it found a saddle at 24. Those counts aren't DFT's. At each bond with a barrier the potential then tried eight more poses of the intact molecule, and any in which the film had moved far or settled was passed over. DFT relaxed the lowest if it looked likely to add at least 0.08 eV and a tenth to the barrier, beyond any lasting change of the film at the path's start. The potential also tried these bonds' products with Y and P's terminal O exchanged, and DFT relaxed any clearly lower form. Where like gases had a path by way of P=O at a bond, their saddles were tried there too, and the run times include those gases' searches. A bond's products may be those of another path there, with Y on another side of P.", "summary_eV": {"the lowest top over the free gas": {"r²SCAN+rVV10": 1.01, "r²SCAN": 1.36, "rev-vdW-DF2": 0.95, "PBE0-D3(BJ)": 1.04, "note": "The path's stretches weren't all joined by saddles' own descents, so it may have a further hump."}, "the barrier at the bond with the lowest top": {"r²SCAN+rVV10": 1.34, "r²SCAN": 1.36, "rev-vdW-DF2": 1.22, "PBE0-D3(BJ)": 1.38, "note": "The path's stretches weren't all joined by saddles' own descents, so it may have a further hump."}, "the lowest energy of reaction": {"r²SCAN+rVV10": -0.25, "r²SCAN": 0.08, "rev-vdW-DF2": -0.14, "PBE0-D3(BJ)": -0.31}, "a typical top over the free gas": {"r²SCAN+rVV10": 2.09, "r²SCAN": 2.45, "rev-vdW-DF2": 1.96, "PBE0-D3(BJ)": 2.14, "note": "It's over 3 bonds. A doubt at one of them: The path's stretches weren't all joined by saddles' own descents, so it may have a further hump. A doubt at one of them: The path's stretches weren't all joined by saddles' own descents, so it may have a further hump."}, "a typical barrier": {"r²SCAN+rVV10": 2.19, "r²SCAN": 2.21, "rev-vdW-DF2": 1.98, "PBE0-D3(BJ)": 2.24, "note": "It's over 3 bonds. A doubt at one of them: The path's stretches weren't all joined by saddles' own descents, so it may have a further hump. A doubt at one of them: The path's stretches weren't all joined by saddles' own descents, so it may have a further hump."}, "a typical energy of reaction": {"r²SCAN+rVV10": 0.42, "r²SCAN": 0.79, "rev-vdW-DF2": 0.4, "PBE0-D3(BJ)": 0.46, "note": "It's over 3 bonds."}}, "methods_agree_on": {"the sign of the lowest energy of reaction": false, "the sign of a typical energy of reaction": true, "the order of the bonds' tops": false, "the order of their energies of reaction": true}, "bonds": [{"cell": 1, "atoms_M_and_X": [36, 51], "chosen_for": "a low top and low products", "outcome": "The path has 2 saddles. The barrier counts from another minimum of the molecule's, which lies 0.23 eV under the path's start.", "over_the_free_gas_and_the_bare_film_eV": {"before the top": {"r²SCAN+rVV10": -0.33, "r²SCAN": 0.0, "rev-vdW-DF2": -0.27, "PBE0-D3(BJ)": -0.34}, "top": {"r²SCAN+rVV10": 1.01, "r²SCAN": 1.36, "rev-vdW-DF2": 0.95, "PBE0-D3(BJ)": 1.04}, "products": {"r²SCAN+rVV10": -0.1, "r²SCAN": 0.24, "rev-vdW-DF2": -0.05, "PBE0-D3(BJ)": -0.08}}, "barrier_eV": {"r²SCAN+rVV10": 1.34, "r²SCAN": 1.36, "rev-vdW-DF2": 1.22, "PBE0-D3(BJ)": 1.38}, "r²SCAN+rVV10": {"zero-point_energies_to_add_eV": {"before the top": 0.07, "top": 0.1, "products": 0.15}, "top's_imaginary_wavenumber_with_the_rest_of_the_film_held_per_cm": 116, "each_step's_start,_saddle_and_end_over_the_path's_start,_at_the_search's_settings,_eV": [[0.0, 0.92, 0.86], [0.72, 1.16, 0.06]], "bare_film": {"M's_neighbours_Å": "O 1.45, O 1.57, O 1.57, O 1.58", "X's_neighbours_Å": "P 1.57, Si 1.63", "angles_at_X_from_M_degrees": [151], "distances_Å": {"M–X": 1.57}, "Bader_charges": {"M": 3.77, "X": -1.6}, "gap_at_Γ_eV": {"r²SCAN+rVV10": 5.78, "PBE0-D3(BJ)": 7.81}}, "before the top": {"distances_Å": {"M–X": 1.56, "M–Y": 3.87, "Y–H": 1.34, "X–H": 4.95}, "Bader_charges": {"M": 3.78, "X": -1.6, "Y": 0.07, "H": -0.05}, "Y's_neighbours_Å": "H 1.34, H 1.34", "gap_at_Γ_eV": {"r²SCAN+rVV10": 4.23, "PBE0-D3(BJ)": 5.95}}, "top": {"distances_Å": {"M–X": 2.2, "M–Y": 2.09, "Y–H": 3.68, "X–H": 1.58}, "Bader_charges": {"M": 3.34, "X": -1.52, "Y": -0.34, "H": 0.69}, "other_bonds_changed": {"made": {"O–H(H)": 1}}, "gap_at_Γ_eV": {"r²SCAN+rVV10": 5.1, "PBE0-D3(BJ)": 6.86}}, "products": {"distances_Å": {"M–X": 3.1, "M–Y": 2.05, "Y–H": 4.34, "X–H": 0.99}, "Bader_charges": {"M": 3.34, "X": -1.51, "Y": -0.36, "H": 0.69}, "Y's_neighbours_Å": "H 1.34, P 2.05", "gap_at_Γ_eV": {"r²SCAN+rVV10": 5.42, "PBE0-D3(BJ)": 7.18}}, "atoms_about_M_at_the_top_Å": "P(M) 0.00 0.00 0.00; O 0.76 -0.62 1.19; O 0.37 -0.32 -1.48; O -0.50 1.43 0.40; H(H) 1.23 0.23 -1.59; S(Y) -1.71 -1.20 0.12; O(X) 1.92 0.99 -0.39; H -2.04 -0.99 -1.16; B -1.65 2.14 0.11; Si 2.86 2.25 -0.29; O 2.95 -1.61 -2.47; O 2.63 3.13 1.05; O 2.43 0.74 -3.39; O 2.74 3.26 -1.60; O 4.46 1.82 -0.28", "rates": {"25 °C": {"log10_prefactor_per_s": 11.4, "log10_rate_once_there_per_s": -11.4, "log10_rate_at_1_bar_per_s": -14.3, "its_range_over_the_methods": [-20.2, -13.3], "free_energy_of_reaction_eV": 0.52}, "400 °C": {"log10_prefactor_per_s": 11.5, "log10_rate_once_there_per_s": 1.5, "log10_rate_at_1_bar_per_s": -3.9, "its_range_over_the_methods": [-6.5, -3.4], "free_energy_of_reaction_eV": 1.14}, "900 °C": {"log10_prefactor_per_s": 11.6, "log10_rate_once_there_per_s": 5.8, "log10_rate_at_1_bar_per_s": -0.1, "its_range_over_the_methods": [-1.6, 0.1], "free_energy_of_reaction_eV": 1.92}}}, "doubts": ["Some of these results are doubtful; see the notes after them."], "notes_on_the_results": {"doubts": ["The path's stretches weren't all joined by saddles' own descents, so it may have a further hump."]}}, {"cell": 1, "atoms_M_and_X": [36, 68], "chosen_for": "being typical", "outcome": "The path has 2 saddles. The barrier counts from another minimum of the molecule's, which lies 1.45 eV under the path's start. With the rest of the film held, the reacting atoms have no unstable vibration at the top, so their softest stands in for it, and any rate is rougher. The products' lowest form is 0.59 eV under the path's own end.", "over_the_free_gas_and_the_bare_film_eV": {"before the top": {"r²SCAN+rVV10": -0.33, "r²SCAN": 0.0, "rev-vdW-DF2": -0.27, "PBE0-D3(BJ)": -0.34}, "top": {"r²SCAN+rVV10": 2.08, "r²SCAN": 2.45, "rev-vdW-DF2": 1.99, "PBE0-D3(BJ)": 2.14}, "products": {"r²SCAN+rVV10": 0.09, "r²SCAN": 0.46, "rev-vdW-DF2": 0.19, "PBE0-D3(BJ)": 0.12}}, "barrier_eV": {"r²SCAN+rVV10": 2.41, "r²SCAN": 2.46, "rev-vdW-DF2": 2.25, "PBE0-D3(BJ)": 2.48}, "r²SCAN+rVV10": {"zero-point_energies_to_add_eV": {"before the top": 0.07, "top": 0.1, "products": 0.16}, "each_step's_start,_saddle_and_end_over_the_path's_start,_at_the_search's_settings,_eV": [[0.0, 0.53, 0.07], [-0.34, 1.04, -0.35]], "bare_film": {"M's_neighbours_Å": "O 1.45, O 1.57, O 1.57, O 1.58", "X's_neighbours_Å": "P 1.57, Si 1.62", "angles_at_X_from_M_degrees": [163], "distances_Å": {"M–X": 1.57}, "Bader_charges": {"M": 3.77, "X": -1.61}, "gap_at_Γ_eV": {"r²SCAN+rVV10": 5.78, "PBE0-D3(BJ)": 7.81}}, "before the top": {"distances_Å": {"M–X": 1.56, "M–Y": 3.86, "Y–H": 1.34, "X–H": 3.29}, "Bader_charges": {"M": 3.78, "X": -1.62, "Y": 0.06, "H": -0.05}, "Y's_neighbours_Å": "H 1.34, H 1.34", "gap_at_Γ_eV": {"r²SCAN+rVV10": 4.23, "PBE0-D3(BJ)": 5.95}}, "top": {"distances_Å": {"M–X": 2.23, "M–Y": 2.04, "Y–H": 3.1, "X–H": 1.54}, "Bader_charges": {"M": 3.23, "X": -1.5, "Y": -0.28, "H": 0.67}, "other_bonds_changed": {"made": {"O–H(H)": 1}}, "gap_at_Γ_eV": {"r²SCAN+rVV10": 5.14, "PBE0-D3(BJ)": 6.99}}, "products": {"distances_Å": {"M–X": 4.07, "M–Y": 2.04, "Y–H": 3.02, "X–H": 0.98}, "Bader_charges": {"M": 3.32, "X": -1.48, "Y": -0.46, "H": 0.68}, "Y's_neighbours_Å": "H 1.36, P 2.04", "gap_at_Γ_eV": {"r²SCAN+rVV10": 5.17, "PBE0-D3(BJ)": 6.92}}, "atoms_about_M_at_the_top_Å": "P(M) 0.00 0.00 0.00; O 1.54 0.30 0.00; O -1.18 -0.19 1.03; O -0.50 1.45 -0.41; H(H) -0.87 -1.04 1.51; S(Y) -0.22 -1.36 -1.51; O(X) 0.54 -1.65 1.40; H -1.46 -1.68 -1.12; B -1.85 1.76 -0.19; Si 1.10 -1.90 2.86; O -1.39 0.40 3.64; O 1.01 -0.58 3.85; O 2.65 -2.37 2.81; O 0.27 -3.09 3.63; O -2.31 -2.62 3.26; O -1.71 -2.95 -3.44", "rates": {"25 °C": {"log10_prefactor_per_s": 11.5, "log10_rate_once_there_per_s": -29.3, "log10_rate_at_1_bar_per_s": -32.2, "its_range_over_the_methods": [-38.6, -30.7], "free_energy_of_reaction_eV": 0.74}, "400 °C": {"log10_prefactor_per_s": 11.6, "log10_rate_once_there_per_s": -6.4, "log10_rate_at_1_bar_per_s": -11.7, "its_range_over_the_methods": [-14.6, -11.1], "free_energy_of_reaction_eV": 1.38}, "900 °C": {"log10_prefactor_per_s": 11.7, "log10_rate_once_there_per_s": 1.3, "log10_rate_at_1_bar_per_s": -4.6, "its_range_over_the_methods": [-6.2, -4.2], "free_energy_of_reaction_eV": 2.2}}}, "doubts": ["Some of these results are doubtful; see the notes after them."], "notes_on_the_results": {"doubts": ["The path's stretches weren't all joined by saddles' own descents, so it may have a further hump."]}}, {"cell": 1, "atoms_M_and_X": [38, 84], "chosen_for": "being typical", "outcome": "The path has one saddle. The barrier counts from another minimum of the molecule's, which lies 0.02 eV under the path's start.", "over_the_free_gas_and_the_bare_film_eV": {"before the top": {"r²SCAN+rVV10": -0.33, "r²SCAN": 0.0, "rev-vdW-DF2": -0.28, "PBE0-D3(BJ)": -0.32}, "top": {"r²SCAN+rVV10": 2.13, "r²SCAN": 2.48, "rev-vdW-DF2": 1.86, "PBE0-D3(BJ)": 2.23}, "products": {"r²SCAN+rVV10": 0.6, "r²SCAN": 0.95, "rev-vdW-DF2": 0.48, "PBE0-D3(BJ)": 0.64}}, "barrier_eV": {"r²SCAN+rVV10": 2.46, "r²SCAN": 2.47, "rev-vdW-DF2": 2.13, "PBE0-D3(BJ)": 2.55}, "r²SCAN+rVV10": {"zero-point_energies_to_add_eV": {"before the top": 0.06, "top": 0.0, "products": 0.15}, "top's_imaginary_wavenumber_with_the_rest_of_the_film_held_per_cm": 864, "bare_film": {"M's_neighbours_Å": "O 1.46, O 1.55, O 1.57, O 1.57", "X's_neighbours_Å": "P 1.57, Si 1.66", "angles_at_X_from_M_degrees": [123], "distances_Å": {"M–X": 1.57}, "Bader_charges": {"M": 3.77, "X": -1.59}, "gap_at_Γ_eV": {"r²SCAN+rVV10": 5.78, "PBE0-D3(BJ)": 7.81}}, "before the top": {"distances_Å": {"M–X": 1.57, "M–Y": 3.66, "Y–H": 1.34, "X–H": 4.3}, "Bader_charges": {"M": 3.77, "X": -1.6, "Y": 0.07, "H": -0.05}, "Y's_neighbours_Å": "H 1.34, H 1.34", "gap_at_Γ_eV": {"r²SCAN+rVV10": 4.24, "PBE0-D3(BJ)": 5.96}}, "top": {"distances_Å": {"M–X": 1.87, "M–Y": 2.33, "Y–H": 1.49, "X–H": 1.36}, "Bader_charges": {"M": 3.32, "X": -1.46, "Y": -0.14, "H": 0.4}, "gap_at_Γ_eV": {"r²SCAN+rVV10": 4.52, "PBE0-D3(BJ)": 6.51}}, "products": {"distances_Å": {"M–X": 2.64, "M–Y": 2.07, "Y–H": 2.88, "X–H": 0.97}, "Bader_charges": {"M": 3.31, "X": -1.47, "Y": -0.36, "H": 0.67}, "Y's_neighbours_Å": "H 1.35, P 2.07", "gap_at_Γ_eV": {"r²SCAN+rVV10": 4.91, "PBE0-D3(BJ)": 6.68}}, "atoms_about_M_at_the_top_Å": "P(M) 0.00 0.00 0.00; O 1.01 -0.89 0.63; O -0.29 -0.05 -1.53; O -1.42 -0.71 0.44; O(X) 1.24 1.36 -0.34; H(H) 0.41 2.26 0.25; S(Y) -0.88 1.95 0.93; H -1.63 2.18 -0.17; Si -1.51 -1.52 1.86; Si 2.84 1.11 -0.23; O 3.25 -0.09 -1.22; O 3.41 0.76 1.23; O 3.52 2.54 -0.64; O 2.71 2.24 -2.80; O 1.30 4.94 1.26", "rates": {"25 °C": {"log10_prefactor_per_s": 13.0, "log10_rate_once_there_per_s": -28.6, "log10_rate_at_1_bar_per_s": -31.3, "its_range_over_the_methods": [-37.1, -26.6], "free_energy_of_reaction_eV": 1.23}, "400 °C": {"log10_prefactor_per_s": 12.3, "log10_rate_once_there_per_s": -6.1, "log10_rate_at_1_bar_per_s": -11.1, "its_range_over_the_methods": [-13.7, -9.1], "free_energy_of_reaction_eV": 1.85}, "900 °C": {"log10_prefactor_per_s": 12.1, "log10_rate_once_there_per_s": 1.6, "log10_rate_at_1_bar_per_s": -4.0, "its_range_over_the_methods": [-5.5, -2.8], "free_energy_of_reaction_eV": 2.63}}}}, {"cell": 2, "atoms_M_and_X": [36, 80], "chosen_for": "a low top", "outcome": "The path has 2 saddles.", "over_the_free_gas_and_the_bare_film_eV": {"before the top": {"r²SCAN+rVV10": -0.5, "r²SCAN": -0.19, "rev-vdW-DF2": -0.46, "PBE0-D3(BJ)": -0.51}, "top": {"r²SCAN+rVV10": 1.27, "r²SCAN": 1.61, "rev-vdW-DF2": 1.28, "PBE0-D3(BJ)": 1.23}, "products": {"r²SCAN+rVV10": 0.02, "r²SCAN": 0.33, "rev-vdW-DF2": 0.15, "PBE0-D3(BJ)": -0.05}}, "barrier_eV": {"r²SCAN+rVV10": 1.77, "r²SCAN": 1.8, "rev-vdW-DF2": 1.74, "PBE0-D3(BJ)": 1.74}, "r²SCAN+rVV10": {"zero-point_energies_to_add_eV": {"before the top": 0.06, "top": 0.12, "products": 0.14}, "top's_imaginary_wavenumber_with_the_rest_of_the_film_held_per_cm": 74, "each_step's_start,_saddle_and_end_over_the_path's_start,_at_the_search's_settings,_eV": [[0.0, 1.78, 1.5], [1.42, 1.84, 0.58]], "bare_film": {"M's_neighbours_Å": "O 1.45, O 1.56, O 1.56, O 1.58", "X's_neighbours_Å": "P 1.58, Si 1.65", "angles_at_X_from_M_degrees": [131], "distances_Å": {"M–X": 1.58}, "Bader_charges": {"M": 3.77, "X": -1.59}, "gap_at_Γ_eV": {"r²SCAN+rVV10": 5.71, "PBE0-D3(BJ)": 7.73}}, "before the top": {"distances_Å": {"M–X": 1.58, "M–Y": 5.8, "Y–H": 1.34, "X–H": 5.72}, "Bader_charges": {"M": 3.77, "X": -1.6, "Y": 0.09, "H": -0.01}, "Y's_neighbours_Å": "H 1.34, H 1.34", "gap_at_Γ_eV": {"r²SCAN+rVV10": 4.75, "PBE0-D3(BJ)": 6.48}}, "top": {"distances_Å": {"M–X": 2.21, "M–Y": 2.08, "Y–H": 3.56, "X–H": 1.62}, "Bader_charges": {"M": 3.33, "X": -1.52, "Y": -0.36, "H": 0.69}, "other_bonds_changed": {"made": {"O–H(H)": 1}}, "gap_at_Γ_eV": {"r²SCAN+rVV10": 5.08, "PBE0-D3(BJ)": 6.86}}, "products": {"distances_Å": {"M–X": 3.37, "M–Y": 2.04, "Y–H": 4.35, "X–H": 1.0}, "Bader_charges": {"M": 3.35, "X": -1.51, "Y": -0.4, "H": 0.69}, "Y's_neighbours_Å": "H 1.35, P 2.04", "gap_at_Γ_eV": {"r²SCAN+rVV10": 5.42, "PBE0-D3(BJ)": 7.21}}, "atoms_about_M_at_the_top_Å": "P(M) 0.00 0.00 0.00; O 1.30 -0.15 -0.82; O -1.19 -0.86 -0.51; O -0.19 0.14 1.54; H(H) 1.66 -1.04 -0.52; S(Y) -0.26 1.96 -0.67; O(X) 0.92 -1.90 0.64; H -1.50 2.13 -0.18; Si -2.81 -0.93 -0.23; Si -0.42 1.38 2.61; Si 0.54 -3.42 0.78; O 3.88 0.23 -0.39; O -1.06 -3.64 1.03; O 1.20 -2.72 -2.64; O 0.87 -4.32 -0.54; O 1.34 -4.20 1.97", "rates": {"25 °C": {"log10_prefactor_per_s": 10.6, "log10_rate_once_there_per_s": -19.4, "log10_rate_at_1_bar_per_s": -19.5, "its_range_over_the_methods": [-24.8, -18.9], "free_energy_of_reaction_eV": 0.64}, "400 °C": {"log10_prefactor_per_s": 10.9, "log10_rate_once_there_per_s": -2.4, "log10_rate_at_1_bar_per_s": -6.0, "its_range_over_the_methods": [-8.5, -5.7], "free_energy_of_reaction_eV": 1.27}, "900 °C": {"log10_prefactor_per_s": 10.9, "log10_rate_once_there_per_s": 3.3, "log10_rate_at_1_bar_per_s": -1.4, "its_range_over_the_methods": [-2.8, -1.2], "free_energy_of_reaction_eV": 2.06}}}, "doubts": ["Some of these results are doubtful; see the notes after them."], "notes_on_the_results": {"doubts": ["The path's stretches weren't all joined by saddles' own descents, so it may have a further hump."]}}, {"cell": 2, "atoms_M_and_X": [37, 79], "chosen_for": "being typical", "outcome": "The path has 4 saddles. The barrier counts from another minimum of the molecule's, which lies 0.17 eV under the path's start. The products' lowest form is 0.13 eV under the path's own end.", "over_the_free_gas_and_the_bare_film_eV": {"before the top": {"r²SCAN+rVV10": 0.36, "r²SCAN": 0.73, "rev-vdW-DF2": 0.48, "PBE0-D3(BJ)": 0.38}, "top": {"r²SCAN+rVV10": 2.05, "r²SCAN": 2.41, "rev-vdW-DF2": 2.03, "PBE0-D3(BJ)": 2.05}, "products": {"r²SCAN+rVV10": 0.59, "r²SCAN": 0.95, "rev-vdW-DF2": 0.54, "PBE0-D3(BJ)": 0.61}}, "barrier_eV": {"r²SCAN+rVV10": 1.69, "r²SCAN": 1.69, "rev-vdW-DF2": 1.55, "PBE0-D3(BJ)": 1.68}, "r²SCAN+rVV10": {"zero-point_energies_to_add_eV": {"before the top": 0.09, "top": 0.1, "products": 0.14}, "top's_imaginary_wavenumber_with_the_rest_of_the_film_held_per_cm": 170, "each_step's_start,_saddle_and_end_over_the_path's_start,_at_the_search's_settings,_eV": [[0.0, 1.06, 1.01], [1.01, 1.1, 0.8], [0.8, 1.04, 0.97], [0.98, 1.56, 0.2]], "bare_film": {"M's_neighbours_Å": "O 1.46, O 1.55, O 1.57, O 1.59", "X's_neighbours_Å": "P 1.59, Si 1.65", "angles_at_X_from_M_degrees": [129], "distances_Å": {"M–X": 1.59}, "Bader_charges": {"M": 3.75, "X": -1.6}, "gap_at_Γ_eV": {"r²SCAN+rVV10": 5.71, "PBE0-D3(BJ)": 7.73}}, "before the top": {"distances_Å": {"M–X": 1.59, "M–Y": 3.71, "Y–H": 1.34, "X–H": 4.03}, "Bader_charges": {"M": 3.76, "X": -1.6, "Y": 0.08, "H": -0.03}, "Y's_neighbours_Å": "H 1.34, H 1.34", "gap_at_Γ_eV": {"r²SCAN+rVV10": 4.45, "PBE0-D3(BJ)": 6.17}}, "top": {"distances_Å": {"M–X": 2.23, "M–Y": 2.05, "Y–H": 3.67, "X–H": 1.55}, "Bader_charges": {"M": 3.42, "X": -1.52, "Y": -0.4, "H": 0.68}, "other_bonds_changed": {"made": {"O–H(H)": 1}}, "gap_at_Γ_eV": {"r²SCAN+rVV10": 5.37, "PBE0-D3(BJ)": 7.17}}, "products": {"distances_Å": {"M–X": 3.52, "M–Y": 2.06, "Y–H": 5.11, "X–H": 0.97}, "Bader_charges": {"M": 3.33, "X": -1.45, "Y": -0.4, "H": 0.65}, "Y's_neighbours_Å": "H 1.34, P 2.06", "gap_at_Γ_eV": {"r²SCAN+rVV10": 5.21, "PBE0-D3(BJ)": 6.99}}, "atoms_about_M_at_the_top_Å": "P(M) 0.00 0.00 0.00; O 0.49 1.31 0.64; O 0.24 0.06 -1.52; O 0.18 -1.34 0.77; H(H) 1.21 -1.35 0.78; S(Y) -2.03 0.23 0.13; O(X) 2.20 -0.36 0.10; H -1.99 1.30 -0.69; Si 1.02 1.84 2.09; Si -0.40 -0.63 -2.89; Si 3.34 -1.18 -0.61; O 2.09 0.89 2.80; O -2.32 -2.08 1.85; O 3.22 -1.20 -2.26; O 3.28 -2.72 -0.08; O -4.49 -1.43 0.47; O 4.81 -0.61 -0.23; O -4.87 1.16 0.13", "rates": {"25 °C": {"log10_prefactor_per_s": 11.8, "log10_rate_once_there_per_s": -16.7, "log10_rate_at_1_bar_per_s": -32.0, "its_range_over_the_methods": [-38.1, -31.7], "free_energy_of_reaction_eV": 1.2}, "400 °C": {"log10_prefactor_per_s": 11.8, "log10_rate_once_there_per_s": -0.8, "log10_rate_at_1_bar_per_s": -11.8, "its_range_over_the_methods": [-14.5, -11.7], "free_energy_of_reaction_eV": 1.79}, "900 °C": {"log10_prefactor_per_s": 11.8, "log10_rate_once_there_per_s": 4.6, "log10_rate_at_1_bar_per_s": -4.7, "its_range_over_the_methods": [-6.3, -4.7], "free_energy_of_reaction_eV": 2.54}}}, "doubts": ["Some of these results are doubtful; see the notes after them."], "notes_on_the_results": {"doubts": ["The path's stretches weren't all joined by saddles' own descents, so it may have a further hump."]}}, {"cell": 3, "atoms_M_and_X": [36, 85], "chosen_for": "low products", "outcome": "r²SCAN+rVV10's search for the path failed here. The search hadn't ended after 240 DFT calculations. A separate relaxation, from the potential's products, did converge, and only those products are given.", "over_the_free_gas_and_the_bare_film_eV": {"products": {"r²SCAN+rVV10": -0.25, "r²SCAN": 0.08, "rev-vdW-DF2": -0.14, "PBE0-D3(BJ)": -0.31}}, "r²SCAN+rVV10": {"zero-point_energies_to_add_eV": {"products": 0.15}, "bare_film": {"M's_neighbours_Å": "O 1.46, O 1.56, O 1.57, O 1.58", "X's_neighbours_Å": "P 1.58, Si 1.65", "angles_at_X_from_M_degrees": [122], "distances_Å": {"M–X": 1.58}, "Bader_charges": {"M": 3.74, "X": -1.59}, "gap_at_Γ_eV": {"r²SCAN+rVV10": 5.61, "PBE0-D3(BJ)": 7.63}}, "products": {"distances_Å": {"M–X": 3.17, "M–Y": 2.02, "Y–H": 3.82, "X–H": 0.98}, "Bader_charges": {"M": 3.32, "X": -1.44, "Y": -0.5, "H": 0.65}, "Y's_neighbours_Å": "H 1.39, P 2.02", "other_bonds_changed": {"made": {"Si–O": 1}}, "gap_at_Γ_eV": {"r²SCAN+rVV10": 5.59, "PBE0-D3(BJ)": 7.38}}, "atoms_about_M_in_the_products_Å": "P(M) 0.00 0.00 0.00; O 0.72 -0.57 -1.18; O -0.89 -1.04 0.70; O 1.02 0.38 1.12; S(Y) -1.22 1.54 -0.47; H -0.69 1.51 -1.75; B 2.33 0.89 0.95; Si 0.25 -0.94 -2.92; O(X) 0.16 0.74 -3.08; O 1.72 -1.56 -3.26; H(H) 0.10 1.03 -4.01; O 0.85 3.60 -2.66; O -0.45 -1.16 -4.50; B 1.88 2.93 -3.27; O 1.87 2.84 -4.63; P -0.27 -0.54 -5.89; O 0.45 0.73 -5.95", "rates": {"25 °C": {"free_energy_of_reaction_eV": 0.38}, "400 °C": {"free_energy_of_reaction_eV": 1.01}, "900 °C": {"free_energy_of_reaction_eV": 1.8}}}}], "run_times": ["r²SCAN+rVV10 relaxation of the film alone, in VASP, 3 runs (113 atoms): 338 to 734 s each on 16 vCPUs (AMD EPYC, Intel Xeon).", "a search for the reaction's paths with the learned potential PET-MAD and D3(BJ), 15 runs (115 to 116 atoms): 8,203 to 13,326 s each on 8 vCPUs (AMD EPYC).", "a search from other gases' saddles with the learned potential PET-MAD and D3(BJ), 3 runs (116 atoms): 2,633 to 4,935 s each on 8 vCPUs (AMD EPYC, Intel Xeon).", "a search for the ways between a path's saddles with the learned potential PET-MAD and D3(BJ), 3 runs (116 atoms): 982 to 2,034 s each on 8 vCPUs (AMD EPYC, Intel Xeon).", "r²SCAN+rVV10 search for the saddle and its two sides, in VASP, with the learned potential PET-MAD choosing the steps, 6 runs (116 atoms): 2,532 to 20,339 s each on 16 vCPUs (AMD EPYC, Intel Xeon).", "r²SCAN+rVV10 relaxation of the products, in VASP, with the learned potential PET-MAD choosing the steps, 7 runs (116 atoms): 167 to 657 s each on 16 vCPUs (AMD EPYC, Intel Xeon).", "a search for the products' other forms with the learned potential PET-MAD and D3(BJ), 6 runs (116 atoms): 347 to 420 s each on 4 vCPUs (Intel Xeon).", "r²SCAN+rVV10 relaxation of the film once the gas is taken out, in VASP, with the learned potential PET-MAD choosing the steps, 7 runs (113 atoms): 299 to 1,618 s each on 16 vCPUs (AMD EPYC, Intel Xeon).", "a search for the molecule's other poses with the learned potential PET-MAD and D3(BJ), 5 runs (116 atoms): 57 to 127 s each on 4 vCPUs (AMD EPYC).", "single points in r²SCAN+rVV10, then rev-vdW-DF2, then r²SCAN, then PBE0-D3(BJ), in VASP, 20 runs (3 to 116 atoms): 213 to 2,012 s each on 16 vCPUs (AMD EPYC, Intel Xeon).", "r²SCAN+rVV10 vibrations of the reacting atoms, by finite differences, in VASP, 22 runs (113 to 116 atoms): 864 to 3,943 s each on 16 vCPUs (AMD EPYC, Intel Xeon).", "r²SCAN+rVV10 single points with no spin, opposed spins and as a triplet, in VASP, 11 runs (116 atoms): 603 to 4,179 s each on 16 vCPUs (AMD EPYC, Intel Xeon).", "r²SCAN+rVV10 relaxation of the intact molecule, in VASP, with the learned potential PET-MAD choosing the steps (116 atoms): 366 s on 16 vCPUs (Intel Xeon).", "r²SCAN+rVV10 relaxation and vibrations of the free gas, in VASP (3 atoms): 383 s on 16 vCPUs (AMD EPYC)."]}